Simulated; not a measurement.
{"material": "amorphous Al₀.₇Ta₀.₃O₁.₅₄N₀.₁₇ on 4H-SiC", "family": "amorphous insulators on GaN and silicon carbide", "design": {"channel": "4H-SiC", "host": "Al", "guest": "Ta", "share": 0.3, "nitrogen": 0.1}, "what": "one cell of amorphous Al₀.₇Ta₀.₃O₁.₅₄N₀.₁₇", "formula": "Al30Ta13N7O67", "method": "Quenched from the melt with the learned potential PET-MAD, which also gave the vibrations, and relaxed with its cell in r²SCAN (our DFT code). The gap with vibrations is from one snapshot, so its difference from the gap at rest is noisy. A gap is at Γ. It passes over one filled level for every 20 anions, and up to as many empty ones that are spread over fewer than ten atoms. The number of empty levels that are passed over is 2 in r²SCAN, 2 in HSE06, and in dielectric-dependent PBE0 1 at rest and 0 in the snapshot. So those four gaps may not all end on the same level. With no empty level passed over in each, and the same filled ones, the gaps would be 3.97, 4.94, 6.10 and 6.13 eV. Our DFT code is version 0.2.0, and VASP is version 6.6.1, in our patched build r10. PET-MAD gives forces in two ways, as the gradient of its energy and by a quicker direct prediction, which needn't agree with it. This cell was quenched with the gradient, and the glasses in the method's own check against measurements with the direct forces. The optical permittivity is from r²SCAN in VASP.", "check_against_measurements": {"summary": "Barriers for holes were compared with 18 photoemission values from three groups, mostly of simple oxides on GaN. A change of insulator within one group's values was 0.63 eV off, against 1.03 eV for predicting no change, but among the metal oxides alone it was hardly better than predicting no change. Barriers for electrons failed the same check (1.6 eV off, no better than no change), and oxynitrides, the interface's own dipole and the other properties are unchecked.", "properties": {"barrier for holes": {"bar": "missed, with an error in a change of 0.63 eV, where 0.5 was allowed and predicting no change gives 1.03", "least_change_taken_as_resolved": "0.65 eV"}}, "failed": {"barrier for electrons": "an error in a change of 1.63 eV, against a bar of 0.50 and 1.60 for predicting no change"}}, "known_limit": "Against 12 measured cases on GaN and SiC, ten of this method's conduction edges were within about 0.8 eV, as often high as low. MgO's was about 3 eV too low, and that of an oxide of Al and Ti 1.5 eV too high. So a change in the barrier for electrons between insulators was no better than predicting none.", "caveats": ["By our own rule, a cell is partly crystallised if its cations' strongest Bragg peak is over half a perfect crystal's. Glassy ones have 0.15 to 0.4 of it, and some lie between.", "The hybrid's gaps of these glasses can miss those of real films by about 2 eV either way. Silica's is 9.9 eV against a measured 8.9 (Afanas'ev and Stesmans, 2000), and MgO's barriers on GaN are 2.3 eV for holes and 0.1 for electrons, against a measured 1.2 and 2.8 (Supardan and colleagues, 2019)."], "quench_ps": 14.1, "partly_crystallised": false, "density_g_cm3": 4.981, "optical_permittivity_zz": 3.372, "gap_ev": {"r2scan": 4.152, "hse06": 5.144, "dielectric_dependent_pbe0": 6.229, "dielectric_dependent_pbe0_with_vibrations": 6.134}, "cations": {"Al": {"anions_around": 4.3, "median_bond_angstrom": 1.806}, "Ta": {"anions_around": 5.846, "median_bond_angstrom": 1.993}}, "largest_force_left_ev_angstrom": 0.074, "structure_from_learned_potential": {"lattice_angstrom": [[11.328, 0.0, 0.0], [0.0, 11.328, 0.0], [0.0, 0.0, 11.328]], "sites_fractional": [["O", 0.5969, 0.5405, 0.4625], ["O", 0.1293, 0.077, 0.8276], ["O", 0.2331, 0.5416, 0.4745], ["O", 0.7197, 0.4187, 0.3287], ["Al", 0.2379, 0.3857, 0.4961], ["O", 0.2036, 0.7393, 0.0244], ["O", 0.3065, 0.1602, 0.9751], ["Al", 0.5699, 0.4145, 0.3854], ["Ta", 0.7665, 0.4198, 0.8127], ["Al", 0.1483, 0.8139, 0.6314], ["O", 0.9902, 0.0863, 0.5834], ["Al", 0.7099, 0.6979, 0.883], ["Al", 0.2203, 0.8482, 0.9058], ["O", 0.9639, 0.7119, 0.919], ["Al", 0.4061, 0.205, 0.8622], ["O", 0.1134, 0.7612, 0.4774], ["Al", 0.1356, 0.3744, 0.0742], ["Ta", 0.2858, 0.9761, 0.3117], ["Al", 0.5034, 0.8517, 0.9406], ["Al", 0.6311, 0.6044, 0.5983], ["O", 0.9792, 0.4486, 0.5678], ["O", 0.014, 0.2444, 0.7291], ["O", 0.7823, 0.5628, 0.9191], ["O", 0.9833, 0.7605, 0.6436], ["Al", 0.8608, 0.1233, 0.1244], ["Al", 0.0007, 0.5451, 0.2342], ["O", 0.4402, 0.2323, 0.1968], ["N", 0.8676, 0.0889, 0.2862], ["O", 0.7557, 0.7789, 0.0174], ["O", 0.4939, 0.294, 0.4391], ["O", 0.3778, 0.1416, 0.7233], ["Al", 0.4552, 0.2366, 0.5951], ["O", 0.4826, 0.4541, 0.2609], ["Ta", 0.8008, 0.2532, 0.3141], ["Ta", 0.6915, 0.1694, 0.6205], ["N", 0.1614, 0.0821, 0.3641], ["Ta", 0.3441, 0.4687, 0.7478], ["Al", 0.0, 0.0839, 0.739], ["N", 0.3279, 0.6055, 0.8559], ["O", 0.1567, 0.2143, 0.1462], ["O", 0.2856, 0.7397, 0.6407], ["O", 0.1102, 0.2902, 0.9441], ["O", 0.7305, 0.9021, 0.2112], ["O", 0.1196, 0.8317, 0.7909], ["O", 0.8346, 0.2757, 0.1543], ["Al", 0.127, 0.8369, 0.1257], ["Ta", 0.951, 0.2961, 0.5676], ["O", 0.7859, 0.79, 0.7803], ["O", 0.1349, 0.2587, 0.5224], ["O", 0.4085, 0.3573, 0.8474], ["N", 0.718, 0.0979, 0.7698], ["O", 0.4535, 0.5694, 0.6647], ["Ta", 0.9291, 0.7147, 0.4854], ["Al", 0.4834, 0.9546, 0.4877], ["O", 0.9149, 0.9639, 0.7969], ["O", 0.1806, 0.4385, 0.7407], ["Ta", 0.1329, 0.1163, 0.9861], ["O", 0.5431, 0.8599, 0.0984], ["O", 0.6523, 0.1698, 0.3112], ["O", 0.7001, 0.3068, 0.9103], ["O", 0.5184, 0.1485, 0.9613], ["Al", 0.6711, 0.1514, 0.9189], ["Al", 0.7354, 0.5767, 0.3727], ["O", 0.5742, 0.7444, 0.6236], ["Al", 0.8974, 0.7423, 0.0633], ["O", 0.2874, 0.4228, 0.0943], ["O", 0.5528, 0.722, 0.8651], ["O", 0.5404, 0.1024, 0.5569], ["N", 0.8807, 0.8492, 0.4171], ["O", 0.3618, 0.0123, 0.1667], ["O", 0.1718, 0.9503, 0.0224], ["O", 0.9782, 0.0985, 0.0321], ["O", 0.4169, 0.0674, 0.388], ["O", 0.9413, 0.4417, 0.8489], ["Al", 0.6019, 0.822, 0.2474], ["Al", 0.9563, 0.5579, 0.9546], ["Al", 0.132, 0.0895, 0.5247], ["Ta", 0.2806, 0.5871, 0.0098], ["N", 0.2548, 0.3382, 0.3404], ["O", 0.136, 0.6195, 0.2644], ["Al", 0.5026, 0.1802, 0.3345], ["Ta", 0.2346, 0.6792, 0.3823], ["O", 0.9244, 0.5938, 0.1075], ["Al", 0.0698, 0.3611, 0.8126], ["O", 0.1124, 0.514, 0.9922], ["Al", 0.6924, 0.9194, 0.0577], ["O", 0.4454, 0.9106, 0.6353], ["O", 0.388, 0.6728, 0.3214], ["O", 0.9666, 0.2903, 0.3817], ["Al", 0.3597, 0.3664, 0.221], ["Ta", 0.7764, 0.9724, 0.3712], ["O", 0.7401, 0.0722, 0.0409], ["Al", 0.487, 0.6051, 0.2284], ["O", 0.6306, 0.6662, 0.2647], ["N", 0.3676, 0.8823, 0.8479], ["O", 0.6348, 0.9346, 0.906], ["O", 0.747, 0.0324, 0.5228], ["O", 0.3476, 0.3542, 0.6024], ["O", 0.2046, 0.9775, 0.6165], ["O", 0.7918, 0.2529, 0.4963], ["Al", 0.3373, 0.9891, 0.7133], ["O", 0.5811, 0.2878, 0.6682], ["O", 0.2053, 0.837, 0.2559], ["O", 0.9001, 0.5955, 0.3457], ["Al", 0.7544, 0.9437, 0.7968], ["O", 0.4224, 0.6213, 0.0897], ["Al", 0.4144, 0.1293, 0.083], ["Al", 0.9549, 0.8062, 0.792], ["O", 0.0508, 0.4003, 0.2029], ["O", 0.6791, 0.5255, 0.7219], ["O", 0.5941, 0.9013, 0.3838], ["Ta", 0.4354, 0.7415, 0.7142], ["O", 0.7753, 0.6445, 0.5198], ["O", 0.346, 0.8707, 0.4264], ["O", 0.979, 0.8396, 0.14], ["O", 0.8144, 0.3151, 0.6909], ["Ta", 0.1195, 0.2478, 0.3082]]}, "structure_after_r2scan": {"lattice_angstrom": [[11.32, -0.077, 0.003], [-0.077, 11.284, 0.326], [0.003, 0.326, 11.316]], "sites_fractional": [["O", 0.5975, 0.535, 0.4639], ["O", 0.1265, 0.0842, 0.8316], ["O", 0.2487, 0.5432, 0.4726], ["O", 0.72, 0.4192, 0.3297], ["Al", 0.2436, 0.3859, 0.4913], ["O", 0.2042, 0.7367, 0.0257], ["O", 0.306, 0.1628, 0.9772], ["Al", 0.5694, 0.4148, 0.384], ["Ta", 0.768, 0.4237, 0.8103], ["Al", 0.1473, 0.8089, 0.6327], ["O", 0.989, 0.0925, 0.5896], ["Al", 0.7089, 0.6968, 0.8853], ["Al", 0.2155, 0.8522, 0.9076], ["O", 0.9619, 0.7132, 0.921], ["Al", 0.4054, 0.2009, 0.8596], ["O", 0.1164, 0.7526, 0.4806], ["Al", 0.1351, 0.3735, 0.0721], ["Ta", 0.2799, 0.978, 0.3174], ["Al", 0.502, 0.8507, 0.9427], ["Al", 0.6217, 0.604, 0.5965], ["O", 0.9889, 0.4586, 0.551], ["O", 0.0101, 0.2513, 0.7296], ["O", 0.7822, 0.5609, 0.9202], ["O", 0.9833, 0.7551, 0.6465], ["Al", 0.8582, 0.1237, 0.1277], ["Al", 0.0044, 0.5473, 0.2378], ["O", 0.4421, 0.2335, 0.1951], ["N", 0.8648, 0.0904, 0.2911], ["O", 0.7542, 0.7763, 0.0193], ["O", 0.4904, 0.2906, 0.4359], ["O", 0.3795, 0.1381, 0.7234], ["Al", 0.4551, 0.2334, 0.5939], ["O", 0.4823, 0.4583, 0.2589], ["Ta", 0.8015, 0.2556, 0.3112], ["Ta", 0.6898, 0.1623, 0.6142], ["N", 0.1581, 0.0834, 0.3687], ["Ta", 0.3438, 0.4677, 0.7405], ["Al", 0.9965, 0.0897, 0.7443], ["N", 0.3334, 0.6001, 0.85], ["O", 0.1554, 0.2165, 0.1489], ["O", 0.2837, 0.7364, 0.6488], ["O", 0.1085, 0.2927, 0.9435], ["O", 0.7275, 0.9012, 0.216], ["O", 0.1183, 0.8343, 0.7903], ["O", 0.8351, 0.2774, 0.1506], ["Al", 0.1269, 0.8274, 0.1284], ["Ta", 0.9516, 0.306, 0.5661], ["O", 0.7839, 0.7925, 0.7794], ["O", 0.1361, 0.2612, 0.5208], ["O", 0.411, 0.3537, 0.8402], ["N", 0.7276, 0.1019, 0.7683], ["O", 0.4541, 0.5711, 0.6561], ["Ta", 0.9322, 0.7074, 0.4884], ["Al", 0.4821, 0.9472, 0.49], ["O", 0.916, 0.9635, 0.8037], ["O", 0.1798, 0.4419, 0.733], ["Ta", 0.1322, 0.1172, 0.9897], ["O", 0.5413, 0.8582, 0.101], ["O", 0.6517, 0.1724, 0.314], ["O", 0.7038, 0.3017, 0.9065], ["O", 0.5183, 0.1445, 0.9598], ["Al", 0.6717, 0.1469, 0.9152], ["Al", 0.7376, 0.5762, 0.3743], ["O", 0.5721, 0.7468, 0.6186], ["Al", 0.8962, 0.7374, 0.0639], ["O", 0.2889, 0.4214, 0.0888], ["O", 0.5528, 0.725, 0.8666], ["O", 0.5383, 0.0971, 0.557], ["N", 0.8839, 0.8462, 0.4193], ["O", 0.3575, 0.0152, 0.1721], ["O", 0.169, 0.9479, 0.0235], ["O", 0.9786, 0.0981, 0.0407], ["O", 0.4143, 0.0623, 0.3907], ["O", 0.9427, 0.4488, 0.8463], ["Al", 0.5952, 0.8217, 0.2541], ["Al", 0.9542, 0.557, 0.9557], ["Al", 0.1297, 0.0923, 0.5288], ["Ta", 0.2815, 0.5866, 0.0048], ["N", 0.258, 0.3401, 0.3379], ["O", 0.1389, 0.6243, 0.2674], ["Al", 0.5022, 0.1785, 0.336], ["Ta", 0.2426, 0.6868, 0.3814], ["O", 0.9238, 0.5869, 0.1087], ["Al", 0.0673, 0.3667, 0.8103], ["O", 0.1121, 0.5155, 0.9883], ["Al", 0.6927, 0.9156, 0.0601], ["O", 0.4418, 0.9078, 0.6386], ["O", 0.3943, 0.6869, 0.308], ["O", 0.9656, 0.2932, 0.3808], ["Al", 0.3635, 0.3669, 0.2173], ["Ta", 0.7748, 0.9662, 0.3752], ["O", 0.7412, 0.0703, 0.0415], ["Al", 0.4887, 0.6101, 0.2209], ["O", 0.6325, 0.6665, 0.2648], ["N", 0.3656, 0.8814, 0.8523], ["O", 0.6351, 0.9375, 0.9065], ["O", 0.7429, 0.0216, 0.5257], ["O", 0.3503, 0.3517, 0.6009], ["O", 0.2063, 0.9781, 0.6164], ["O", 0.7953, 0.2492, 0.4976], ["Al", 0.3367, 0.9858, 0.7147], ["O", 0.5852, 0.2819, 0.659], ["O", 0.2016, 0.841, 0.2593], ["O", 0.9012, 0.5969, 0.3459], ["Al", 0.7561, 0.9445, 0.7975], ["O", 0.4234, 0.6244, 0.0817], ["Al", 0.416, 0.1319, 0.0845], ["Al", 0.9537, 0.8075, 0.7905], ["O", 0.0556, 0.4042, 0.2025], ["O", 0.6708, 0.5296, 0.7269], ["O", 0.5901, 0.8976, 0.3873], ["Ta", 0.4356, 0.7383, 0.7172], ["O", 0.775, 0.6398, 0.5203], ["O", 0.339, 0.8612, 0.4308], ["O", 0.9787, 0.8286, 0.1429], ["O", 0.8187, 0.3389, 0.6817], ["Ta", 0.1194, 0.2529, 0.3095]]}, "run_times": ["r²SCAN and HSE06 on the channel's crystal in our DFT code (8 atoms): 8 s on 16 vCPUs (Intel Xeon).", "melt and quench of the insulator on the channel with PET-MAD, 10 runs (288 atoms): 1,236 to 1,869 s each on 16 vCPUs (AMD EPYC).", "r²SCAN relaxation of the stack in our DFT code, 10 runs (384 atoms): 249 to 500 s each on 16 vCPUs (AMD EPYC, Intel Xeon).", "melt, quench and vibrations of the glass with PET-MAD, on its energy's gradient, 6 runs (117 atoms): 4,032 to 4,172 s each on 4 vCPUs (AMD EPYC).", "r²SCAN relaxation of the glass in our DFT code, 6 runs (117 atoms): 102 to 242 s each on 16 vCPUs (AMD EPYC, Intel Xeon).", "levels of the glass in our DFT code, once with HSE06 and twice with dielectric-dependent PBE0, 6 runs (117 atoms): 168 to 383 s each on 16 vCPUs (AMD EPYC, Intel Xeon)."]}